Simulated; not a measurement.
{"material": "amorphous SiO₂/largely crystalline HfO₂ with an oxide layer of 75% Nd and 25% Mo", "family": "dipole layers between amorphous silica and largely crystalline hafnia", "design": {"dopant": "Nd", "codopant": "Mo", "share": 25}, "added_cations_1e14_per_cm2": {"Mo": 1.81, "Nd": 5.44}, "method": "Learned potentials made this structure. NEP89 quenched the two films, and PET-MAD relaxed them, and then, with every mass set to 25 u, melted the middle of the stack at 5000 K, held it at 3200 K for 4.5 ps, cooled it to 1400 K in 9 ps and then to 100 K, and relaxed it. r²SCAN in our DFT code at 500 eV (PAW, Γ point, dipole correction) then relaxed it for up to 12 steps, towards 0.12 eV/Å. Atoms tagged 0 stayed where the potentials put them, and those tagged 2 moved as one body. The undoped stacks' and crystalline oxides' values were calculated beforehand in our DFT code, with the same PAW files. A threshold shift is the vacuum step of a blank, which is the same stack with a layer of HfO₂, less this stack's. The learned potential is poor for open 4f shells, so it melted La in place of Nd, and only the DFT relaxation tells the two apart. There Nd is trivalent, with its 4f electrons held in the core, so their levels are left out of the gap.", "check_against_measurements": "This method missed its check: for six elements, differences between mean shifts were 0.32 V off, where 0.25 was allowed and predicting no change gives 0.44. That supports a large change's direction, and not its size. The other quantities are unchecked. No measured shift was compared for Mo. No measured shift was compared for Nd.", "limits": "There is no silicon channel, gate metal or fixed charge, and the layer was put at the interface by hand. The potentials have no explicit long-range electrostatics. PET-MAD's energies favour large dipoles more than r²SCAN's do, so it probably exaggerates differences between layers. The slab's free faces can set its gap. The melt's height is fixed by an assumed volume for each oxide, which the added thickness mostly repeats.", "note": "This is one small glass. Its step scatters from glass to glass by 0.6 to 1.2 V, depending on the layer, so only the mean of many is a prediction. A state's shares are as our DFT code divides it among the atoms, and another division would give other shares.", "caution": "Some of these results are doubtful; see the notes after them.", "zero_of_the_shifts": "The blank only adds HfO₂ to HfO₂, which should shift nothing, yet its vacuum step lies 0.26 ± 0.05 V from that of the stack with no layer, for an unknown cause. So the zero of these shifts is unsure by about that much, and those from the blank were mostly more negative than the measured ones.", "threshold_shift_of_all_cells_V": {"mean": -0.444, "standard_error": 0.076, "cells": 126, "mean_from_the_stack_with_no_layer": -0.181}, "r2SCAN": {"vacuum_step_hafnia_less_silica_eV": -0.312, "slab_gap_eV": 1.984, "highest_filled_state_shares": {"Si": 0.0, "O": 0.95, "Hf": 0.05, "Nd": 0.0, "Mo": 0.0}, "lowest_empty_state_shares": {"Si": 0.01, "O": 0.39, "Hf": 0.02, "Nd": 0.01, "Mo": 0.57}, "threshold_shift_V": -1.161, "largest_force_left_eV_per_angstrom": 0.075, "dopants": {"Mo": {"effective_coordination_number": 4.0, "oxygen_bond_angstrom": 1.788, "share_of_its_oxygens_on_Si": 0.22, "share_of_its_oxygens_on_Hf": 0.33}, "Nd": {"effective_coordination_number": 4.94, "oxygen_bond_angstrom": 2.355, "share_of_its_oxygens_on_Si": 0.46, "share_of_its_oxygens_on_Hf": 0.58}}, "Si_O_Si_bridges": 40, "oxygens_on_one_Si": 16, "O_O_bonds": 0}, "structure_from_the_learned_potentials": {"cell_angstrom": [10.5, 10.5, 30.0], "elements": "Si Si O O O O O Si O O Si O O O Si O O O Si O O Si Si O O O O Si O O O O Si O Si O Si O Si O O O O O Si O Si Si Si O O Si Si O O O O O O Si O O O O O Si O Si Si O Si O O O O Hf O Hf Hf Hf O O O O O O Hf Hf Hf O O O Hf Hf Hf O O O O O Hf O O O O Hf Hf O O Hf O Hf O O O Hf Hf O O O Hf Hf O O Hf O Hf Hf O Hf O Hf O O O O O O O O O O O O O Nd O Nd Nd O O O O Nd Nd O O Mo O O O O Mo Nd O O O", "tags": "00011101010000001100100100011011000111101101111110000000010110110001011022212212211211211212211211212222111122221212121212111122212211111111222211111111111111111111111", "positions_angstrom": [[7.484, 8.54, 6.3], [7.099, 0.85, 6.288], [1.597, 6.34, 5.958], [3.879, 10.102, 12.616], [6.716, 8.486, 15.119], [8.211, 8.146, 10.847], [4.735, 9.194, 8.966], [0.7, 7.735, 16.322], [6.748, 2.186, 5.422], [9.775, 2.597, 11.527], [2.865, 2.581, 6.425], [6.34, 3.605, 7.533], [8.898, 7.745, 6.347], [1.711, 3.65, 5.988], [1.023, 4.974, 6.599], [5.766, 0.5, 7.188], [1.134, 6.346, 17.107], [7.053, 3.667, 13.274], [5.43, 6.338, 6.064], [4.28, 2.982, 5.785], [5.208, 2.023, 12.375], [6.027, 9.98, 8.439], [9.657, 0.68, 8.119], [9.971, 4.615, 9.891], [5.428, 6.012, 7.679], [2.886, 7.628, 7.914], [1.308, 4.886, 8.201], [4.722, 4.983, 10.57], [1.263, 6.381, 10.579], [9.919, 5.189, 6.407], [6.833, 10.425, 9.796], [8.645, 10.285, 14.678], [6.574, 5.019, 8.315], [10.076, 2.051, 8.913], [5.82, 3.424, 5.992], [1.561, 2.98, 10.24], [3.884, 1.107, 12.056], [5.03, 4.778, 12.141], [2.616, 7.197, 10.969], [6.456, 7.503, 5.634], [3.506, 1.236, 10.466], [8.478, 6.887, 13.884], [7.07, 8.876, 7.848], [2.777, 7.605, 12.513], [5.498, 3.487, 13.071], [6.251, 5.081, 9.92], [7.215, 10.012, 15.379], [4.064, 8.505, 13.106], [8.23, 9.724, 10.405], [3.097, 2.569, 8.024], [2.08, 8.963, 5.828], [1.762, 10.338, 6.659], [2.645, 7.499, 6.31], [8.332, 1.097, 7.308], [2.472, 10.2, 8.102], [7.482, 9.965, 5.488], [10.321, 6.966, 8.358], [2.511, 8.647, 10.261], [4.007, 6.961, 5.62], [0.472, 5.76, 9.298], [0.902, 7.745, 14.735], [2.395, 1.121, 5.904], [9.365, 10.039, 9.238], [4.05, 3.7, 9.983], [0.201, 0.15, 6.988], [9.241, 6.435, 7.237], [7.943, 5.784, 7.928], [10.426, 3.03, 10.157], [3.154, 8.936, 8.836], [1.335, 9.08, 17.051], [2.978, 2.557, 9.627], [5.884, 4.93, 5.336], [5.642, 4.26, 22.648], [5.644, 7.76, 22.641], [8.169, 0.767, 22.842], [0.638, 7.754, 20.458], [8.166, 7.765, 22.839], [4.385, 0.76, 24.225], [0.247, 0.952, 20.576], [9.635, 4.262, 24.237], [2.915, 7.757, 22.832], [4.014, 10.094, 20.018], [4.398, 2.388, 20.564], [0.395, 0.773, 22.644], [9.672, 6.127, 20.387], [2.354, 7.827, 19.166], [4.387, 4.258, 24.23], [0.238, 4.505, 20.599], [7.995, 6.725, 15.904], [5.675, 2.512, 24.605], [1.751, 5.948, 20.862], [0.391, 4.26, 22.654], [9.635, 7.763, 24.226], [8.098, 2.397, 19.15], [2.596, 5.916, 18.538], [3.236, 2.506, 24.66], [1.25, 9.627, 20.981], [1.392, 0.872, 18.895], [0.427, 9.515, 24.588], [3.663, 1.374, 17.924], [1.804, 9.511, 23.121], [0.393, 7.759, 22.643], [2.919, 0.763, 22.834], [3.236, 9.508, 24.646], [0.123, 2.939, 14.28], [5.454, 0.872, 17.088], [5.75, 4.155, 20.453], [0.515, 0.284, 13.462], [8.486, 6.018, 24.658], [9.639, 0.764, 24.228], [5.646, 0.77, 22.646], [1.799, 2.51, 23.134], [9.078, 0.527, 19.636], [5.675, 9.511, 24.592], [3.952, 4.531, 19.312], [7.051, 6.013, 23.13], [2.916, 2.671, 19.334], [8.167, 4.264, 22.851], [9.634, 2.863, 20.392], [3.237, 6.013, 24.656], [2.791, 9.856, 18.516], [7.054, 9.515, 23.129], [9.783, 8.488, 19.263], [1.343, 4.197, 18.827], [5.11, 7.812, 16.312], [7.036, 4.063, 18.974], [4.384, 7.758, 24.22], [1.799, 6.008, 23.133], [8.488, 9.514, 24.657], [5.598, 0.602, 20.596], [0.426, 6.015, 24.604], [7.051, 2.514, 23.136], [6.386, 1.218, 18.792], [8.84, 5.07, 16.332], [4.068, 6.27, 17.166], [5.521, 3.161, 16.805], [6.679, 5.877, 20.996], [6.856, 9.568, 20.964], [9.25, 2.252, 17.492], [1.634, 2.553, 20.968], [8.487, 2.513, 24.664], [5.675, 6.012, 24.597], [0.427, 2.51, 24.607], [2.916, 4.259, 22.848], [2.966, 4.144, 16.526], [7.61, 7.598, 19.791], [3.879, 6.333, 10.403], [0.118, 3.922, 16.636], [7.08, 6.59, 12.128], [6.075, 0.662, 15.106], [2.733, 1.976, 12.874], [5.829, 5.83, 15.474], [4.517, 3.702, 14.375], [9.904, 8.604, 13.295], [8.479, 1.797, 13.116], [9.532, 7.941, 16.459], [6.904, 2.446, 21.029], [1.355, 1.673, 14.062], [8.604, 10.435, 11.809], [5.397, 7.937, 12.422], [4.492, 9.508, 17.279], [7.323, 10.199, 17.001], [4.646, 4.471, 16.067], [9.698, 10.257, 17.544], [4.031, 8.317, 14.696], [6.798, 7.319, 17.491], [1.885, 1.379, 15.655]]}, "structure_after_r2SCAN": {"cell_angstrom": [10.5, 10.5, 30.0], "elements": "Si Si O O O O O Si O O Si O O O Si O O O Si O O Si Si O O O O Si O O O O Si O Si O Si O Si O O O O O Si O Si Si Si O O Si Si O O O O O O Si O O O O O Si O Si Si O Si O O O O Hf O Hf Hf Hf O O O O O O Hf Hf Hf O O O Hf Hf Hf O O O O O Hf O O O O Hf Hf O O Hf O Hf O O O Hf Hf O O O Hf Hf O O Hf O Hf Hf O Hf O Hf O O O O O O O O O O O O O Nd O Nd Nd O O O O Nd Nd O O Mo O O O O Mo Nd O O O", "tags": "00011101010000001100100100011011000111101101111110000000010110110001011022212212211211211212211211212222111122221212121212111122212211111111222211111111111111111111111", "positions_angstrom": [[7.484, 8.54, 6.3], [7.099, 0.85, 6.288], [1.597, 6.34, 5.958], [3.88, 10.209, 12.575], [6.604, 8.877, 15.139], [8.242, 8.312, 11.029], [4.735, 9.194, 8.966], [0.546, 8.149, 16.156], [6.748, 2.186, 5.422], [9.855, 2.692, 11.546], [2.865, 2.581, 6.425], [6.34, 3.605, 7.533], [8.898, 7.745, 6.347], [1.711, 3.65, 5.988], [1.023, 4.974, 6.599], [5.766, 0.5, 7.188], [0.99, 6.767, 16.953], [7.021, 3.833, 13.258], [5.43, 6.338, 6.064], [4.28, 2.982, 5.785], [5.14, 2.189, 12.405], [6.027, 9.98, 8.439], [9.657, 0.68, 8.119], [9.963, 4.632, 9.854], [5.428, 6.012, 7.679], [2.886, 7.628, 7.914], [1.308, 4.886, 8.201], [4.722, 5.081, 10.532], [1.312, 6.364, 10.563], [9.919, 5.189, 6.407], [6.813, 10.461, 9.782], [8.449, 10.75, 14.704], [6.574, 5.019, 8.315], [10.076, 2.051, 8.913], [5.82, 3.424, 5.992], [1.573, 3.032, 10.206], [3.853, 1.225, 12.064], [5.031, 4.921, 12.102], [2.622, 7.241, 10.974], [6.456, 7.503, 5.634], [3.553, 1.33, 10.456], [8.241, 7.049, 13.905], [7.07, 8.876, 7.848], [2.832, 7.642, 12.503], [5.455, 3.65, 13.079], [6.27, 5.117, 9.912], [7.022, 10.42, 15.402], [4.059, 8.62, 13.084], [8.207, 9.856, 10.475], [3.097, 2.569, 8.024], [2.08, 8.963, 5.828], [1.762, 10.338, 6.659], [2.645, 7.499, 6.31], [8.332, 1.097, 7.308], [2.472, 10.2, 8.102], [7.482, 9.965, 5.488], [10.321, 6.966, 8.358], [2.476, 8.679, 10.247], [4.007, 6.961, 5.62], [0.488, 5.768, 9.299], [0.768, 8.159, 14.571], [2.395, 1.121, 5.904], [9.343, 10.082, 9.279], [4.029, 3.818, 9.936], [0.201, 0.15, 6.988], [9.241, 6.435, 7.237], [7.943, 5.784, 7.928], [10.447, 3.057, 10.137], [3.154, 8.936, 8.836], [1.123, 9.492, 16.932], [2.998, 2.626, 9.621], [5.884, 4.93, 5.336], [5.446, 4.681, 22.534], [5.449, 8.181, 22.527], [7.974, 1.187, 22.728], [0.448, 8.179, 20.345], [7.971, 8.185, 22.725], [4.19, 1.181, 24.111], [0.036, 1.376, 20.461], [9.44, 4.683, 24.123], [2.72, 8.178, 22.718], [3.798, 10.534, 19.916], [4.22, 2.809, 20.477], [0.199, 1.194, 22.53], [9.471, 6.568, 20.319], [2.156, 8.241, 19.049], [4.191, 4.679, 24.117], [0.02, 4.934, 20.493], [7.823, 7.027, 15.931], [5.48, 2.933, 24.491], [1.549, 6.356, 20.722], [0.196, 4.681, 22.54], [9.44, 8.184, 24.112], [7.922, 2.789, 19.007], [2.391, 6.328, 18.44], [3.04, 2.927, 24.546], [1.051, 10.043, 20.86], [1.133, 1.233, 18.767], [0.232, 9.936, 24.474], [3.436, 1.795, 17.847], [1.608, 9.932, 23.007], [0.198, 8.18, 22.53], [2.724, 1.184, 22.721], [3.041, 9.929, 24.532], [0.069, 3.162, 14.341], [5.219, 1.274, 17.043], [5.583, 4.57, 20.335], [0.319, 0.514, 13.502], [8.29, 6.439, 24.545], [9.443, 1.185, 24.115], [5.451, 1.191, 22.532], [1.604, 2.931, 23.02], [8.865, 0.931, 19.543], [5.48, 9.932, 24.479], [3.748, 4.935, 19.221], [6.856, 6.434, 23.016], [2.742, 3.092, 19.268], [7.972, 4.684, 22.737], [9.444, 3.289, 20.246], [3.042, 6.434, 24.543], [2.568, 10.259, 18.42], [6.859, 9.936, 23.015], [9.599, 8.894, 19.129], [1.142, 4.605, 18.694], [4.981, 8.179, 16.335], [6.85, 4.449, 18.847], [4.189, 8.178, 24.106], [1.604, 6.428, 23.019], [8.293, 9.934, 24.543], [5.404, 1.008, 20.502], [0.23, 6.436, 24.491], [6.856, 2.935, 23.022], [6.171, 1.643, 18.71], [8.774, 5.483, 16.457], [3.923, 6.614, 17.118], [5.319, 3.535, 16.792], [6.499, 6.289, 20.878], [6.662, 9.971, 20.848], [9.14, 2.615, 17.374], [1.428, 2.975, 20.854], [8.292, 2.934, 24.55], [5.48, 6.432, 24.483], [0.232, 2.931, 24.494], [2.72, 4.68, 22.734], [2.766, 4.521, 16.352], [7.456, 8.021, 19.751], [3.917, 6.448, 10.354], [0.032, 4.262, 16.562], [7.036, 6.67, 12.11], [5.85, 1.024, 15.091], [2.643, 2.066, 12.817], [5.741, 6.156, 15.498], [4.469, 3.978, 14.34], [9.469, 8.957, 13.477], [8.505, 2.062, 13.132], [9.364, 8.38, 16.225], [6.731, 2.863, 20.913], [1.276, 1.855, 14.041], [8.484, 10.683, 11.833], [5.417, 8.054, 12.457], [4.287, 9.885, 17.215], [7.161, 10.628, 17.005], [4.479, 4.835, 16.008], [9.523, 10.629, 17.484], [3.946, 8.517, 14.677], [6.661, 7.714, 17.525], [1.887, 1.494, 15.581]]}, "notes_on_the_results": {"known_limit": "Where our DFT code holds a lanthanide's 4f shell in the core, it uses pslibrary's PAW files with an added f projector. That projector was set by agreement with VASP, so a repeat in VASP isn't wholly independent. "}, "run_times": ["melt and quench of 2 cells with the learned potential PET-MAD, 64 runs (167 atoms): 3,159 to 6,174 s each on 4 vCPUs (AMD EPYC).", "r²SCAN relaxation in our DFT code, 128 runs (167 atoms): 173 to 892 s each on 16 vCPUs (AMD EPYC, Intel Xeon).", "HSE06 single point in our DFT code, 4 runs (167 atoms): 528 to 905 s each on 16 vCPUs (AMD EPYC)."]}